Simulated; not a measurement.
{"formula": "CaMg2Pd2Ge2", "space_group": "R-3m", "property": "orbital make-up of the electronic states", "method": {"name": "r²SCAN, with Löwdin's projections of the states", "program": "our DFT code", "known_error": "In our tests on 61 crystals, our DFT code and VASP agreed within 0.05 eV on a centre and 1 point on a share nine times in ten, but another choice of orbitals often changes a share by 10 to 60% of itself, and typically moves a centre by 0.1 eV, or by 0.3 for an early metal's d and 0.7 for a metal's p."}, "notes": ["Our DFT code projects the states on free atoms' orbitals, made orthogonal by Löwdin's method, and our own script averages over energy, so counts and shares are approximate.", "A shell's centre is the mean energy of the middle 80% of its filled states, over all its element's atoms, and its marks are the means around their 10% and 90% points. Its count includes its share of the bonds, so a formally empty shell has one too.", "Energies are from the Fermi level, and states are counted down to −12 eV, or −17 for Ge 4s and Ge 4p. A shell may have gaps between its marks, so its centre is a mean and needn't be a level. Weight in a distant band can pull a mark far out, and the centre too.", "Densities of states are of both spins, and are converged to about 5%, except beside narrow peaks and in dips. Those at the Fermi level are averaged over about 0.1 eV, so beside a steep edge they take in its tail.", "The rest of the states lies in shells that aren't named, such as most elements' outer s, or in no orbital, as between the atoms. Most metals' empty p shells aren't projected on, so their neighbours' counts and shares take in part of that weight.", "The empty d shell of Ca is projected on for the shares, and not for the counts.", "The d shell of Ca is wide enough to take in part of the neighbours' states, so its weight at the Fermi level can be too high."], "structure": {"cell": {"a": 4.326, "c": 25.115}, "sites": [["Ca", "3a", 0, 0, 0], ["Mg", "6c", 0, 0, 0.1359], ["Pd", "6c", 0, 0, 0.426], ["Ge", "6c", 0, 0, 0.2531]], "relaxed_in": "r²SCAN", "starting_structure": "a calculated one from the Alexandria database"}, "values": {"filled_shells": {"Pd 4d": {"electrons_per_atom": 9.5, "centre_eV": -3.1, "lower_mark_eV": -4.5, "upper_mark_eV": -1.6}, "Ge 4s": {"electrons_per_atom": 1.6, "centre_eV": -8.5, "lower_mark_eV": -9.6, "upper_mark_eV": -2.9}, "Ge 4p": {"electrons_per_atom": 3.7, "centre_eV": -2.44, "lower_mark_eV": -4.9, "upper_mark_eV": -0.2}}, "states_at_the_fermi_level_per_eV_per_atom": 0.78, "mean_states_per_eV_per_atom_in_ranges_from_the_fermi_level": {"−1.5 to 0 eV": 0.55, "−0.3 to 0 eV": 0.81, "0 to 0.3 eV": 0.32, "0 to 1.5 eV": 0.22}, "shares_at_the_fermi_level_percent": {"Ge 4p": 55, "Pd 4d": 25, "Ca 3d": 8, "Ge 4s": 1, "the rest": 11}, "states_at_the_fermi_level_per_eV_per_atom_of_its_element": {"Ca 3d": 0.43, "Pd 4d": 0.69, "Ge 4s": 0.033, "Ge 4p": 1.5}}, "ground_state": {"method": "r²SCAN", "program": "our DFT code", "energy_above_hull_meV_per_atom": 75, "magnetic_order": "none"}, "notes_on_the_results": {"notes": ["Within 1.5 eV of the Fermi level the density of states, per eV and atom and averaged over about 0.1 eV, is highest (0.95) at −0.05 eV. It stays above half of that from −0.33 to +0.08 eV. Within 1.5 eV of the Fermi level it is lowest (0.16) at +0.45 eV."]}, "run_times": {"this_property": ["Our DFT code, r²SCAN single point with density of states, 4 runs (7 atoms, 18×18×18 k-mesh for the density of states, spin-polarised): from 30 s (10×10×10 k-mesh) to 2.2 min (15×15×15 k-mesh) on 16 vCPUs (AMD EPYC), summing to 5.6 min.", "Of these, the runs added for the analysis of the shells (methods run: r²SCAN) used 43 vCPU-minutes.", "Of these, the runs added for the analysis of the Fermi level (methods run: r²SCAN) used 47 vCPU-minutes.", "A calculation may also rest on runs that weren't added for it."]}}